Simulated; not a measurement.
{"formula": "Pt12AgIn3", "space_group": "P4/mmm", "property": "optical response and colour of a metal", "method": {"name": "r²SCAN", "program": "dft", "known_error": "In our tests on 21 metals, its reflectance near 633 nm missed the measured one by 4 percentage points in the median, but by 19 to 28 in copper, TiN and AuAl₂, and in an earlier test by 38 in VN."}, "notes": ["The spectrum is that of independent particles, without local fields or spin–orbit coupling. The free electrons' damping isn't calculated, but taken as 0.1 eV. The transitions between bands are smeared by 0.1 eV, and their lifetimes, which would smooth peaks and dips, are left out.", "A reflectance is a flat surface's at normal incidence, and the colour is that of its mirror reflection in daylight. They and ε are means over polarisations. The film is free-standing and has that mean ε, and the sunlight is AM1.5G. The sphere is far smaller than the wavelength, and a value for a range is a mean over photon energy.", "The lowest plasmon is taken as the first energy at which ε₁ rises through zero with an ε₂ under 2, or under 5 if that zero is sharp. The strongest peak of energy loss can lie far higher. Over 8 eV ε₁ often grazes zero, so the plasmon can be many eV wide, and another zero could have counted. Its energy hasn't been tested against measurement."], "values": {"unscreened_plasma_energy_of_free_electrons_eV": 4.13, "least_unscreened_plasma_energy_over_polarisations_eV": 3.56, "polarisation_of_plasmon_and_onset": "across c", "lowest_plasmon_eV": 22.97, "interband_onset_eV": null, "reflectance_percent": {"450 nm": 59, "550 nm": 66, "633 nm": 66, "650 nm": 65}, "permittivity_at_633_nm": {"ε1": -9.1, "ε2": 30}, "interband_ε2": {"0.5 eV": 107, "0.75 eV": 68, "1 eV": 44, "1.25 eV": 34, "1.5 eV": 33, "2 eV": 29, "3 eV": 13, "5 eV": 5.8}, "plasmonic_quality_−ε1/ε2_at_633_nm": 0.3, "colour_CIELAB": {"L*": 85, "a*": -1, "b*": 6, "C*": 6}, "sunlight_absorbed_by_an_opaque_piece_percent": 33, "daylight_through_a_10_nm_film_percent": 18, "width_of_hyperbolic_range_eV": 0.0, "absorption_of_a_small_sphere_in_water_um2_per_um3": {"400 to 700 nm": 14, "700 to 1350 nm": 4.0}, "mean_interband_ε2_from_800_to_2500_nm": 52}, "structure": {"cell": {"a": 4.013, "c": 15.941}, "sites": [["Pt", "1a", 0, 0, 0], ["Pt", "1b", 0, 0, 0.5], ["Pt", "2g", 0, 0, 0.2487], ["Pt", "4i", 0, 0.5, 0.1238], ["Pt", "4i", 0, 0.5, 0.374], ["Ag", "1c", 0.5, 0.5, 0], ["In", "1d", 0.5, 0.5, 0.5], ["In", "2h", 0.5, 0.5, 0.248]], "relaxed_in": "r²SCAN", "starting_structure": "a calculated one from the Alexandria database"}, "ground_state": {"method": "r²SCAN", "program": "dft", "energy_above_hull_meV_per_atom": 22, "magnetic_order": "none"}, "notes_on_the_results": {"notes": ["The free electrons' plasma energy is 4.13 eV (4.4 across c and 3.6 along c). The plasmon is given for light polarised across c, where the crystal conducts best. That polarisation's ε₁ first rises through zero at 5.18 eV, but with an ε₂ of 5.8 that is too damped to count as a plasmon. The lowest zero that is sharp, or has little loss, is the plasmon at 22.97 eV.", "For light polarised across c, the ε₂ of the transitions between bands is already over 1 at 0.3 eV, the lowest energy that is looked at, so no onset is given. A clear window, in which it stays under 1 just above the plasmon, is looked for only where the plasmon lies under 5 eV.", "The absorption of a small sphere of it in water has no strong, clear peak between 0.5 and 5 eV, but rises to 71 μm² per μm³ by 5 eV. The sphere's plasmon needs ε₁ near −3.5 and a small ε₂."]}, "run_times": {"this_property": ["r²SCAN single point with independent-particle optics (16 atoms, 256 k-points, 128-point k-mesh for the optics, 277 bands, k·p interpolation between the k-points): 4.6 min on 4 vCPUs (AMD EPYC)."]}}